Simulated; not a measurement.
{"formula": "Tl2UZrO6", "space_group": "Fm-3m", "property": "Bader charges", "method": {"name": "r²SCAN, with Bader's analysis of the density", "program": "our DFT code", "known_error": "In our tests on over 100 crystals, our DFT code's and VASP's mean charges of an element differed by 0.01 e in the median, and by about 0.3 e at most, in perchlorates, where our DFT code's match a calculation with all the electrons."}, "notes": ["A Bader charge is not an oxidation state: in a salt it's usually smaller, and in an alloy it also counts how the atoms share the space.", "Our own script averages the atoms' charges, and gives any maximum of the density on a bond between two like atoms of a non-metal or metalloid to those atoms.", "The values leave out spin–orbit coupling.", "The remaining notes are on the crystal's structure and ground state.", "Where empty 5f levels set the gap, that in r²SCAN can be far narrower than a hybrid functional's, and we haven't tested it against measurement.", "With spin–orbit coupling a gap in r²SCAN is usually too narrow, so it needn't be nearer the real one than the gap without."], "values": {"mean_charges_e": {"Tl": 0.76, "U": 3.0, "Zr": 2.69, "O": -1.2}, "mean_basin_volumes_Å3": {"Tl": 23.5, "U": 13.9, "Zr": 10.3, "O": 13.3}}, "structure": {"cell": {"a": 8.452}, "sites": [["Tl", "8c", 0.25, 0.25, 0.25], ["U", "4a", 0, 0, 0], ["Zr", "4b", 0.5, 0.5, 0.5], ["O", "24e", 0.2488, 0, 0]], "relaxed_in": "r²SCAN", "starting_structure": "a calculated one from the Alexandria database"}, "ground_state": {"method": "r²SCAN", "program": "our DFT code", "energy_above_hull_meV_per_atom": 51, "magnetic_order": "none"}, "run_times": {"this_property": ["Our DFT code, r²SCAN single point with Bader charges (10 atoms, 7×7×7 k-mesh): 5 s on 4 vCPUs (AMD EPYC)."]}}